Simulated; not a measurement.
{"material": "amorphous Y₀.₆La₀.₄O₁.₅ on InAs", "family": "amorphous insulators on silicon, germanium and other cubic channels", "design": {"channel": "InAs", "host": "Y", "guest": "La", "share": 0.4, "nitrogen": 0}, "what": "one periodic stack of amorphous Y₀.₆La₀.₄O₁.₅ and InAs(001), with two interfaces", "formula": "In48La23Y35As40O99", "method": "A stack is periodic, with two abrupt interfaces on InAs(001), and has no native oxide, interlayer, hydrogen or fixed charge. Both of the channel's faces end in In. The insulator has just enough extra anions to take the electrons of the faces' cut bonds. The insulator was melted and quenched between the faces by the learned potential PET-MAD, with every mass set to 25 u, under restraints that keep the channel whole, its back bonds free of anions, the anions apart and the film unpolarised. Then r²SCAN relaxed it for up to about eight steps at one k-point, with the channel's inner planes held, and lined up the two sides by the potentials at their atoms. The insulator's edges are medians over 6 cells of the glass alone, which PET-MAD quenched and r²SCAN relaxed. They are from PBE0 with 1/ε∞ of exact exchange, in one snapshot of PET-MAD's zero-point and 300 K vibrations. The channel's edges are HSE06's at r²SCAN's lattice, with the valence edge raised as spin–orbit coupling raises r²SCAN's. The code is our DFT code, but for the channel's lattice and spin–orbit shift and the glass's ε∞, which are VASP's.", "check_against_measurements": {"summary": "This method failed its check, against internal photoemission from one group on 12 channels and photoemission from seven groups on silicon. Between channels, a change in the insulator's conduction edge over the channel's valence edge was 0.68 eV off (root mean square), where 0.5 was allowed and predicting no change gives 0.70. A change of insulator was 0.69 eV off for electrons, against 0.64, and 0.87 for holes, against 0.92. Without silica, both were about twice as far off as predicting no change. Against internal photoemission, the conduction edges of insulators other than silica lay 0.5 eV too low on silicon, on average, and 0.5 eV too high on germanium. Barriers for holes were 0.7 eV too high on average, and Al₂O₃'s and HfO₂'s on silicon 0.9 to 2.3 eV too high. Nine of the alloy channels weren't compared, SiGe among them. The channel's gap, which the barrier for electrons subtracts, is unchecked, as are the density, the permittivity and the bonds.", "properties": {}}, "caveats": ["The potential feels no long-range field, and it sets where the ions near the interface end up, and so the interface's dipole. Melting eight pairs again in r²SCAN moved their mean barriers by up to 0.7 eV, and the standard errors leave that out.", "A stack has a gap if r²SCAN gives it over 0.3 eV at its one k-point. The others are averaged in, and the mean is unsound if they are the majority.", "By our own rule, a cell is partly crystallised if its cations' strongest Bragg peak is over half a perfect crystal's. Glassy ones have 0.15 to 0.4 of it, and some lie between.", "The hybrid's gaps of these glasses can miss those of real films by about 2 eV either way. Silica's is 9.9 eV against a measured 8.9 (Afanas'ev and Stesmans, 2000)."], "this_stack": {"electron_barrier_ev": 3.392, "hole_barrier_ev": 1.708, "r2scan_gap_at_one_k_point_ev": 1.269}, "mean_of_all_stacks": {"electron_barrier_ev": 3.129, "hole_barrier_ev": 1.969, "percent_with_a_gap": 100.0}, "partly_crystallised": false, "strongest_bragg_peak_of_the_cations": 0.237, "mean_atom_of_the_channel_faces": {"bonds_to_insulator_anions": 2.125, "bonds_to_insulator_cations": 0.062, "bonds_along_the_face": 0.0, "share_with_under_four_bonds": 0.0}, "largest_force_left_ev_angstrom": 0.111, "quench_ps": 13.8, "structure_from_learned_potential": {"lattice_angstrom": [[12.219, 0.0, 0.0], [0.0, 12.219, 0.0], [0.0, 0.0, 34.021]], "sites_fractional": [["In", 0.0346, 0.0176, 0.4522], ["In", 0.2491, 0.2265, 0.4601], ["In", 0.9816, 0.5105, 0.446], ["In", 0.3169, 0.7432, 0.4485], ["In", 0.4726, 0.9835, 0.4537], ["In", 0.7527, 0.28, 0.4521], ["In", 0.5416, 0.5631, 0.4495], ["In", 0.755, 0.7547, 0.4365], ["As", 0.1307, 0.3757, 0.4125], ["As", 0.3768, 0.1292, 0.4078], ["As", 0.1438, 0.8718, 0.4087], ["As", 0.3908, 0.6155, 0.396], ["As", 0.6251, 0.3912, 0.4061], ["As", 0.8724, 0.1245, 0.4133], ["As", 0.611, 0.8814, 0.4034], ["As", 0.884, 0.6349, 0.3952], ["In", 0.0021, 0.2527, 0.363], ["In", 0.2522, 0.0017, 0.3601], ["In", 0.0176, 0.768, 0.3578], ["In", 0.2441, 0.4931, 0.3593], ["In", 0.5044, 0.2563, 0.3607], ["In", 0.751, 0.0039, 0.3609], ["In", 0.5034, 0.7552, 0.3552], ["In", 0.7511, 0.5, 0.3571], ["As", 0.125, 0.125, 0.3143], ["As", 0.375, 0.375, 0.3143], ["As", 0.125, 0.625, 0.3143], ["As", 0.375, 0.875, 0.3143], ["As", 0.625, 0.125, 0.3143], ["As", 0.875, 0.375, 0.3143], ["As", 0.625, 0.625, 0.3143], ["As", 0.875, 0.875, 0.3143], ["In", 0.0, 0.0, 0.2694], ["In", 0.25, 0.25, 0.2694], ["In", 0.0, 0.5, 0.2694], ["In", 0.25, 0.75, 0.2694], ["In", 0.5, 0.0, 0.2694], ["In", 0.75, 0.25, 0.2694], ["In", 0.5, 0.5, 0.2694], ["In", 0.75, 0.75, 0.2694], ["As", 0.125, 0.375, 0.2245], ["As", 0.375, 0.125, 0.2245], ["As", 0.125, 0.875, 0.2245], ["As", 0.375, 0.625, 0.2245], ["As", 0.625, 0.375, 0.2245], ["As", 0.875, 0.125, 0.2245], ["As", 0.625, 0.875, 0.2245], ["As", 0.875, 0.625, 0.2245], ["In", 0.0, 0.25, 0.1796], ["In", 0.25, 0.0, 0.1796], ["In", 0.0, 0.75, 0.1796], ["In", 0.25, 0.5, 0.1796], ["In", 0.5, 0.25, 0.1796], ["In", 0.75, 0.0, 0.1796], ["In", 0.5, 0.75, 0.1796], ["In", 0.75, 0.5, 0.1796], ["As", 0.125, 0.125, 0.1347], ["As", 0.375, 0.375, 0.1347], ["As", 0.125, 0.625, 0.1347], ["As", 0.375, 0.875, 0.1347], ["As", 0.625, 0.125, 0.1347], ["As", 0.875, 0.375, 0.1347], ["As", 0.625, 0.625, 0.1347], ["As", 0.875, 0.875, 0.1347], ["In", 0.9917, 0.0096, 0.0895], ["In", 0.2457, 0.2568, 0.0905], ["In", 0.9938, 0.508, 0.0892], ["In", 0.2481, 0.7519, 0.0906], ["In", 0.5014, 0.9995, 0.0915], ["In", 0.7455, 0.2566, 0.0879], ["In", 0.4988, 0.5008, 0.0894], ["In", 0.7542, 0.7477, 0.0917], ["As", 0.1234, 0.3862, 0.0442], ["As", 0.388, 0.1377, 0.0486], ["As", 0.126, 0.884, 0.0472], ["As", 0.3836, 0.6382, 0.0426], ["As", 0.623, 0.3857, 0.0403], ["As", 0.8693, 0.1364, 0.0407], ["As", 0.6362, 0.8798, 0.0485], ["As", 0.8744, 0.6386, 0.041], ["In", 0.0141, 0.2463, 0.9974], ["In", 0.2376, 0.0366, 0.0114], ["In", 0.9746, 0.8004, 0.001], ["In", 0.2796, 0.4913, 0.0026], ["In", 0.491, 0.2663, 0.9971], ["In", 0.7605, 0.9871, 0.9985], ["In", 0.5403, 0.7424, 0.0018], ["In", 0.732, 0.5262, 0.9943], ["O", 0.3307, 0.7183, 0.8995], ["Y", 0.515, 0.3377, 0.5253], ["O", 0.3172, 0.7669, 0.5663], ["O", 0.9435, 0.5314, 0.8996], ["Y", 0.4581, 0.7491, 0.6121], ["La", 0.2651, 0.7834, 0.9538], ["O", 0.7948, 0.6673, 0.5611], ["O", 0.6486, 0.9287, 0.7725], ["O", 0.776, 0.1905, 0.8893], ["Y", 0.9024, 0.8002, 0.5267], ["O", 0.2148, 0.0142, 0.8219], ["Y", 0.5114, 0.8982, 0.7303], ["O", 0.4593, 0.4723, 0.49], ["O", 0.6823, 0.2192, 0.7049], ["O", 0.881, 0.3674, 0.8467], ["Y", 0.9824, 0.3024, 0.5196], ["O", 0.8511, 0.4282, 0.9714], ["La", 0.5474, 0.034, 0.8207], ["La", 0.5627, 0.1252, 0.6642], ["Y", 0.2523, 0.9539, 0.7604], ["O", 0.7848, 0.9174, 0.5571], ["La", 0.7792, 0.8234, 0.8097], ["O", 0.156, 0.8712, 0.9036], ["O", 0.1794, 0.3958, 0.8629], ["Y", 0.7248, 0.7711, 0.6913], ["O", 0.4938, 0.5424, 0.6398], ["La", 0.9941, 0.7492, 0.8925], ["O", 0.0937, 0.239, 0.5654], ["O", 0.1386, 0.2981, 0.6961], ["O", 0.9524, 0.6172, 0.4976], ["La", 0.6384, 0.7772, 0.9035], ["La", 0.063, 0.4078, 0.6408], ["Y", 0.0289, 0.9907, 0.8195], ["O", 0.1567, 0.5402, 0.6775], ["O", 0.68, 0.1724, 0.8014], ["O", 0.8444, 0.6456, 0.6737], ["La", 0.02, 0.5184, 0.9597], ["La", 0.6056, 0.7925, 0.5212], ["O", 0.0753, 0.9674, 0.7547], ["O", 0.8372, 0.8133, 0.7398], ["O", 0.1219, 0.1243, 0.9801], ["O", 0.1187, 0.628, 0.8553], ["O", 0.6518, 0.4438, 0.5507], ["O", 0.8861, 0.5931, 0.8086], ["La", 0.7567, 0.0632, 0.7432], ["Y", 0.0263, 0.4733, 0.839], ["O", 0.3757, 0.5935, 0.8241], ["O", 0.0797, 0.5132, 0.7759], ["O", 0.0945, 0.8153, 0.6578], ["La", 0.034, 0.185, 0.739], ["O", 0.415, 0.254, 0.6742], ["Y", 0.2755, 0.5609, 0.8768], ["O", 0.8772, 0.3982, 0.5553], ["O", 0.676, 0.2242, 0.5047], ["O", 0.1076, 0.1519, 0.4845], ["O", 0.8552, 0.2488, 0.7591], ["O", 0.9468, 0.4282, 0.6952], ["O", 0.3341, 0.827, 0.7259], ["Y", 0.694, 0.9085, 0.6136], ["La", 0.4265, 0.4182, 0.8101], ["O", 0.0631, 0.7206, 0.7314], ["O", 0.638, 0.7346, 0.6334], ["Y", 0.218, 0.8931, 0.6154], ["O", 0.6666, 0.987, 0.9474], ["Y", 0.3976, 0.2197, 0.7421], ["Y", 0.0811, 0.6988, 0.7948], ["O", 0.0326, 0.3223, 0.9427], ["La", 0.906, 0.0752, 0.635], ["O", 0.2384, 0.9891, 0.5545], ["O", 0.5664, 0.7149, 0.7289], ["O", 0.4697, 0.7062, 0.4825], ["O", 0.7862, 0.8661, 0.482], ["Y", 0.0748, 0.0711, 0.5504], ["O", 0.6869, 0.6325, 0.4753], ["O", 0.4247, 0.1985, 0.8101], ["Y", 0.477, 0.0092, 0.9406], ["O", 0.8486, 0.8751, 0.6503], ["O", 0.233, 0.784, 0.798], ["Y", 0.1948, 0.4512, 0.7324], ["La", 0.7456, 0.285, 0.5826], ["Y", 0.6536, 0.569, 0.6029], ["O", 0.2292, 0.6672, 0.4984], ["Y", 0.0903, 0.5916, 0.5377], ["O", 0.7203, 0.4698, 0.7275], ["O", 0.976, 0.0327, 0.8828], ["O", 0.7109, 0.0924, 0.6168], ["O", 0.6741, 0.6832, 0.8486], ["La", 0.2297, 0.2095, 0.8279], ["O", 0.5333, 0.657, 0.5623], ["O", 0.6843, 0.9368, 0.8587], ["O", 0.0588, 0.7704, 0.5606], ["O", 0.1243, 0.4246, 0.5183], ["O", 0.2251, 0.1555, 0.8936], ["O", 0.8214, 0.8132, 0.8999], ["O", 0.5051, 0.1953, 0.9422], ["Y", 0.43, 0.3752, 0.622], ["Y", 0.2195, 0.7044, 0.6917], ["O", 0.8876, 0.2629, 0.6351], ["O", 0.3196, 0.7794, 0.6473], ["O", 0.4567, 0.9735, 0.8811], ["O", 0.6991, 0.4247, 0.9009], ["Y", 0.3845, 0.7104, 0.7751], ["O", 0.4065, 0.3882, 0.8808], ["O", 0.2191, 0.519, 0.9447], ["O", 0.3473, 0.2355, 0.5123], ["La", 0.4243, 0.0498, 0.5628], ["O", 0.6272, 0.9363, 0.6797], ["La", 0.2562, 0.318, 0.9233], ["O", 0.5012, 0.077, 0.7294], ["Y", 0.8546, 0.1971, 0.824], ["O", 0.5081, 0.2419, 0.5843], ["Y", 0.7921, 0.3506, 0.6813], ["O", 0.064, 0.7117, 0.9593], ["O", 0.3383, 0.5788, 0.7331], ["O", 0.8605, 0.0214, 0.8004], ["O", 0.0312, 0.9304, 0.506], ["O", 0.625, 0.4103, 0.8214], ["O", 0.6488, 0.6534, 0.9671], ["O", 0.5338, 0.8967, 0.5819], ["O", 0.2559, 0.3257, 0.6181], ["O", 0.0463, 0.5564, 0.5978], ["O", 0.3364, 0.8967, 0.4768], ["O", 0.5672, 0.9908, 0.5053], ["La", 0.5345, 0.535, 0.7076], ["Y", 0.2404, 0.3314, 0.553], ["Y", 0.8027, 0.0024, 0.9012], ["Y", 0.7544, 0.0436, 0.5117], ["O", 0.8713, 0.3962, 0.4732], ["O", 0.0421, 0.1799, 0.8077], ["Y", 0.6731, 0.3253, 0.7654], ["O", 0.9255, 0.0611, 0.7016], ["O", 0.2935, 0.9777, 0.9574], ["O", 0.2529, 0.1129, 0.7276], ["Y", 0.2073, 0.8403, 0.5211], ["La", 0.9588, 0.7082, 0.6246], ["Y", 0.8585, 0.3467, 0.9115], ["La", 0.9069, 0.5687, 0.7347], ["Y", 0.7508, 0.5219, 0.8459], ["O", 0.2766, 0.3358, 0.7732], ["O", 0.5056, 0.375, 0.7472], ["Y", 0.9838, 0.8751, 0.7099], ["O", 0.4267, 0.8949, 0.7942], ["O", 0.9792, 0.8182, 0.827], ["O", 0.8928, 0.1397, 0.537], ["Y", 0.7931, 0.5248, 0.5195], ["O", 0.3513, 0.0319, 0.625], ["O", 0.0884, 0.0367, 0.6162], ["O", 0.3835, 0.4422, 0.563], ["La", 0.2419, 0.1671, 0.6577], ["Y", 0.3883, 0.6017, 0.5295], ["O", 0.6882, 0.4079, 0.6334], ["La", 0.3084, 0.8725, 0.8558], ["O", 0.3533, 0.3529, 0.9826], ["Y", 0.1204, 0.0406, 0.9213], ["La", 0.5832, 0.2961, 0.8848], ["O", 0.47, 0.829, 0.9568], ["O", 0.9006, 0.9264, 0.9707]]}, "structure_after_r2scan": {"lattice_angstrom": [[12.219, 0.0, 0.0], [0.0, 12.219, 0.0], [0.0, 0.0, 34.021]], "sites_fractional": [["In", 0.0276, 0.9991, 0.4521], ["In", 0.2386, 0.2091, 0.4586], ["In", 0.9823, 0.4904, 0.4501], ["In", 0.3136, 0.725, 0.4485], ["In", 0.4668, 0.9633, 0.4546], ["In", 0.7473, 0.2603, 0.4516], ["In", 0.5351, 0.5475, 0.4486], ["In", 0.7505, 0.738, 0.4368], ["As", 0.1285, 0.3647, 0.4121], ["As", 0.3759, 0.1163, 0.4083], ["As", 0.141, 0.8613, 0.4079], ["As", 0.3887, 0.605, 0.3942], ["As", 0.6247, 0.3797, 0.4057], ["As", 0.8718, 0.1136, 0.4117], ["As", 0.6102, 0.8707, 0.4035], ["As", 0.8875, 0.6208, 0.3978], ["In", 0.9975, 0.2469, 0.3633], ["In", 0.2477, 0.9961, 0.3607], ["In", 0.0103, 0.7602, 0.3587], ["In", 0.2378, 0.4868, 0.3595], ["In", 0.4993, 0.2501, 0.3616], ["In", 0.7467, 0.998, 0.3613], ["In", 0.498, 0.7498, 0.3555], ["In", 0.7491, 0.4964, 0.3584], ["As", 0.125, 0.125, 0.3143], ["As", 0.375, 0.375, 0.3143], ["As", 0.125, 0.625, 0.3143], ["As", 0.375, 0.875, 0.3143], ["As", 0.625, 0.125, 0.3143], ["As", 0.875, 0.375, 0.3143], ["As", 0.625, 0.625, 0.3143], ["As", 0.875, 0.875, 0.3143], ["In", 0.0, 0.0, 0.2694], ["In", 0.25, 0.25, 0.2694], ["In", 0.0, 0.5, 0.2694], ["In", 0.25, 0.75, 0.2694], ["In", 0.5, 0.0, 0.2694], ["In", 0.75, 0.25, 0.2694], ["In", 0.5, 0.5, 0.2694], ["In", 0.75, 0.75, 0.2694], ["As", 0.125, 0.375, 0.2245], ["As", 0.375, 0.125, 0.2245], ["As", 0.125, 0.875, 0.2245], ["As", 0.375, 0.625, 0.2245], ["As", 0.625, 0.375, 0.2245], ["As", 0.875, 0.125, 0.2245], ["As", 0.625, 0.875, 0.2245], ["As", 0.875, 0.625, 0.2245], ["In", 0.0, 0.25, 0.1796], ["In", 0.25, 0.0, 0.1796], ["In", 0.0, 0.75, 0.1796], ["In", 0.25, 0.5, 0.1796], ["In", 0.5, 0.25, 0.1796], ["In", 0.75, 0.0, 0.1796], ["In", 0.5, 0.75, 0.1796], ["In", 0.75, 0.5, 0.1796], ["As", 0.125, 0.125, 0.1347], ["As", 0.375, 0.375, 0.1347], ["As", 0.125, 0.625, 0.1347], ["As", 0.375, 0.875, 0.1347], ["As", 0.625, 0.125, 0.1347], ["As", 0.875, 0.375, 0.1347], ["As", 0.625, 0.625, 0.1347], ["As", 0.875, 0.875, 0.1347], ["In", 0.9922, 0.0076, 0.0887], ["In", 0.247, 0.2556, 0.0899], ["In", 0.9955, 0.5061, 0.0881], ["In", 0.2495, 0.7497, 0.0899], ["In", 0.5012, 0.999, 0.0909], ["In", 0.7476, 0.2534, 0.0872], ["In", 0.4995, 0.4984, 0.0887], ["In", 0.7536, 0.7474, 0.091], ["As", 0.1236, 0.3816, 0.0431], ["As", 0.3868, 0.1357, 0.0481], ["As", 0.1242, 0.8786, 0.0473], ["As", 0.3794, 0.6298, 0.0418], ["As", 0.6211, 0.3782, 0.0405], ["As", 0.8676, 0.1295, 0.0395], ["As", 0.6317, 0.8749, 0.0476], ["As", 0.8703, 0.6316, 0.0413], ["In", 0.0128, 0.2414, 0.9969], ["In", 0.2372, 0.0305, 0.0112], ["In", 0.9749, 0.7888, 0.0013], ["In", 0.2795, 0.4806, 0.9996], ["In", 0.492, 0.2583, 0.9949], ["In", 0.7609, 0.9748, 0.997], ["In", 0.5377, 0.7319, 0.0018], ["In", 0.7318, 0.5137, 0.994], ["O", 0.3229, 0.7084, 0.8973], ["Y", 0.5009, 0.3176, 0.5226], ["O", 0.3031, 0.7365, 0.5659], ["O", 0.9301, 0.5087, 0.8976], ["Y", 0.4453, 0.7176, 0.6128], ["La", 0.2635, 0.7712, 0.9532], ["O", 0.7714, 0.6473, 0.5573], ["O", 0.629, 0.9175, 0.7711], ["O", 0.783, 0.171, 0.8904], ["Y", 0.8934, 0.7773, 0.5273], ["O", 0.1983, 0.9976, 0.8192], ["Y", 0.4961, 0.8696, 0.7297], ["O", 0.4491, 0.4529, 0.4869], ["O", 0.6545, 0.184, 0.706], ["O", 0.8691, 0.3517, 0.8445], ["Y", 0.9667, 0.2785, 0.5205], ["O", 0.8501, 0.4142, 0.972], ["La", 0.5317, 0.0154, 0.8198], ["La", 0.5361, 0.0918, 0.6627], ["Y", 0.2426, 0.9429, 0.758], ["O", 0.7738, 0.8914, 0.5573], ["La", 0.7624, 0.8049, 0.8085], ["O", 0.1541, 0.8614, 0.9058], ["O", 0.171, 0.3894, 0.8622], ["Y", 0.7146, 0.7465, 0.6906], ["O", 0.4781, 0.5228, 0.6382], ["La", 0.9867, 0.7566, 0.8927], ["O", 0.0838, 0.218, 0.5643], ["O", 0.1345, 0.2873, 0.692], ["O", 0.9429, 0.5971, 0.4995], ["La", 0.63, 0.7596, 0.904], ["La", 0.0426, 0.3835, 0.6408], ["Y", 0.0139, 0.9742, 0.8165], ["O", 0.1157, 0.528, 0.6784], ["O", 0.6527, 0.1746, 0.8163], ["O", 0.8363, 0.6202, 0.6747], ["La", 0.0165, 0.5077, 0.9552], ["La", 0.602, 0.7649, 0.5237], ["O", 0.0635, 0.9416, 0.7541], ["O", 0.8178, 0.8213, 0.737], ["O", 0.1214, 0.1188, 0.9803], ["O", 0.0967, 0.6186, 0.855], ["O", 0.6367, 0.4214, 0.5493], ["O", 0.8722, 0.5744, 0.8046], ["La", 0.7544, 0.0316, 0.7394], ["Y", 0.0131, 0.4582, 0.838], ["O", 0.3561, 0.5687, 0.8233], ["O", 0.0679, 0.4962, 0.7749], ["O", 0.0869, 0.7986, 0.6569], ["La", 0.0223, 0.1778, 0.7356], ["O", 0.4001, 0.2337, 0.6705], ["Y", 0.2523, 0.5576, 0.875], ["O", 0.8592, 0.3731, 0.555], ["O", 0.6693, 0.2019, 0.5027], ["O", 0.0978, 0.1347, 0.4828], ["O", 0.8243, 0.2194, 0.7585], ["O", 0.9304, 0.3755, 0.6997], ["O", 0.3148, 0.8042, 0.7261], ["Y", 0.6811, 0.8828, 0.6138], ["La", 0.4082, 0.3946, 0.8103], ["O", 0.0428, 0.7024, 0.7302], ["O", 0.6284, 0.7083, 0.6328], ["Y", 0.2117, 0.8729, 0.6148], ["O", 0.6642, 0.9693, 0.9469], ["Y", 0.3727, 0.1996, 0.7383], ["Y", 0.0583, 0.6848, 0.7936], ["O", 0.0282, 0.3088, 0.9411], ["La", 0.8935, 0.0504, 0.6313], ["O", 0.232, 0.9658, 0.5537], ["O", 0.5603, 0.6899, 0.7259], ["O", 0.4631, 0.6873, 0.4825], ["O", 0.7839, 0.8499, 0.4816], ["Y", 0.0692, 0.0498, 0.5493], ["O", 0.6819, 0.6138, 0.4738], ["O", 0.3972, 0.1584, 0.8013], ["Y", 0.4738, 0.9948, 0.9405], ["O", 0.8392, 0.8502, 0.6484], ["O", 0.2136, 0.7655, 0.7991], ["Y", 0.1821, 0.4354, 0.731], ["La", 0.7245, 0.26, 0.5826], ["Y", 0.6407, 0.5432, 0.6023], ["O", 0.2199, 0.6477, 0.4956], ["Y", 0.0832, 0.573, 0.5384], ["O", 0.7025, 0.4381, 0.7263], ["O", 0.9704, 0.9918, 0.8828], ["O", 0.6919, 0.0659, 0.6136], ["O", 0.6682, 0.6667, 0.8488], ["La", 0.2153, 0.1893, 0.826], ["O", 0.5212, 0.6303, 0.5619], ["O", 0.6724, 0.9145, 0.8586], ["O", 0.0492, 0.7488, 0.5603], ["O", 0.1061, 0.4056, 0.5156], ["O", 0.2045, 0.1411, 0.8926], ["O", 0.8115, 0.7976, 0.9044], ["O", 0.5112, 0.1755, 0.9432], ["Y", 0.4194, 0.353, 0.6196], ["Y", 0.2041, 0.6862, 0.692], ["O", 0.8665, 0.2365, 0.6337], ["O", 0.3087, 0.757, 0.6474], ["O", 0.4455, 0.9642, 0.8809], ["O", 0.6929, 0.4042, 0.8994], ["Y", 0.3591, 0.6905, 0.7763], ["O", 0.3999, 0.3302, 0.8751], ["O", 0.2168, 0.5098, 0.9424], ["O", 0.3342, 0.2186, 0.5101], ["La", 0.4197, 0.027, 0.5616], ["O", 0.6162, 0.9113, 0.6798], ["La", 0.2526, 0.3031, 0.9199], ["O", 0.4477, 0.0386, 0.7224], ["Y", 0.8405, 0.182, 0.8234], ["O", 0.4944, 0.2188, 0.5806], ["Y", 0.769, 0.3129, 0.6829], ["O", 0.0606, 0.7004, 0.9592], ["O", 0.3181, 0.5615, 0.7306], ["O", 0.8406, 0.0059, 0.8021], ["O", 0.026, 0.9084, 0.5047], ["O", 0.6079, 0.4023, 0.8193], ["O", 0.6433, 0.6382, 0.968], ["O", 0.5213, 0.8672, 0.5819], ["O", 0.2431, 0.3102, 0.6151], ["O", 0.0325, 0.5318, 0.5962], ["O", 0.3281, 0.8791, 0.4759], ["O", 0.5596, 0.9688, 0.5062], ["La", 0.5219, 0.5109, 0.707], ["Y", 0.227, 0.3137, 0.5506], ["Y", 0.7931, 0.9851, 0.899], ["Y", 0.7452, 0.0184, 0.5129], ["O", 0.8654, 0.3767, 0.4726], ["O", 0.0259, 0.1629, 0.8048], ["Y", 0.6507, 0.2999, 0.767], ["O", 0.92, 0.0457, 0.698], ["O", 0.2937, 0.9664, 0.9588], ["O", 0.218, 0.0989, 0.7238], ["Y", 0.1984, 0.8183, 0.5208], ["La", 0.9572, 0.6834, 0.6274], ["Y", 0.8534, 0.3324, 0.9111], ["La", 0.8981, 0.5327, 0.7334], ["Y", 0.7395, 0.504, 0.8447], ["O", 0.2545, 0.3146, 0.771], ["O", 0.4852, 0.3504, 0.7465], ["Y", 0.9739, 0.8582, 0.7082], ["O", 0.4135, 0.8668, 0.794], ["O", 0.9575, 0.8033, 0.8253], ["O", 0.8864, 0.1126, 0.5368], ["Y", 0.7804, 0.5011, 0.5189], ["O", 0.3456, 0.0126, 0.6239], ["O", 0.0799, 0.0164, 0.6142], ["O", 0.3729, 0.4204, 0.56], ["La", 0.2268, 0.1485, 0.6536], ["Y", 0.3783, 0.5807, 0.528], ["O", 0.6662, 0.3795, 0.6337], ["La", 0.2962, 0.8631, 0.8548], ["O", 0.359, 0.348, 0.978], ["Y", 0.1076, 0.0271, 0.9229], ["La", 0.5871, 0.2663, 0.8804], ["O", 0.4684, 0.8132, 0.9556], ["O", 0.9057, 0.9189, 0.9716]]}, "definitions": "The barrier for holes is the channel's valence edge less the insulator's, and that for electrons is the insulator's conduction edge less the channel's. By our own rule, the glass's valence edge passes over one filled level for every 20 anions, which in oxides usually puts it 0.2 to 0.7 eV under the highest, and with nitrogen can put it further. Its conduction edge passes over up to as many empty levels that are spread over fewer than ten atoms.", "run_times": ["r²SCAN and HSE06 on the channel's crystal in our DFT code (8 atoms): 52 s on 16 vCPUs (AMD EPYC).", "melt, quench and vibrations of the glass with PET-MAD, 6 runs (95 atoms): 1,734 to 2,114 s each on 4 vCPUs (AMD EPYC).", "r²SCAN relaxation of the glass in our DFT code, 6 runs (95 atoms): 116 to 530 s each on 16 vCPUs (AMD EPYC, Intel Xeon).", "levels of the glass in our DFT code, once with HSE06 and twice with dielectric-dependent PBE0, 6 runs (95 atoms): 254 to 1,457 s each on 16 vCPUs (AMD EPYC, Intel Xeon).", "melt and quench of the insulator on the channel with PET-MAD, 10 runs (245 atoms): 675 to 1,575 s each on 16 vCPUs (AMD EPYC, Intel Xeon).", "r²SCAN relaxation of the stack in our DFT code, 10 runs (245 atoms): 369 to 1,183 s each on 16 vCPUs (AMD EPYC, Intel Xeon)."]}